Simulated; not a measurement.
{"material": "amorphous In₄₅Sn₄₀W₁₅ oxide", "nominal_atomic_percent": {"In": 15.38, "O": 65.81, "Sn": 13.68, "W": 5.13}, "how_its_cells_were_made": "The learned potential PET-MAD-S 1.6 cooled 6 melts of about 101 atoms (starting temperature 3500 to 3800 K) at 78 to 84 K/ps, with its pressure corrected to DFT's, to 45% of their starting temperature, and then to 300 K in a few ps. VASP, in r²SCAN+rVV10 without spin, then relaxed each glass's atoms and volume at 0 K. Springs kept the hot anions from pairing. So fast a quench leaves more disorder than a real glass has, and the composition may really crystallise or unmix.", "cell": "Number 2 of 6. One cell's values scatter about the glass's.", "atoms_in_the_cell": {"In": 16, "O": 67, "Sn": 14, "W": 5}, "structure": {"method": "A learned potential's quench, last relaxed in r²SCAN+rVV10 by our DFT code.", "cubic_cell_side_angstrom": 11.072, "positions_angstrom": {"In": [[10.81, 6.42, 8.13], [4.41, 9.89, 0.83], [1.97, 9.56, 7.83], [8.76, 1.2, 4.17], [10.5, 0.36, 8.67], [7.94, 7.24, 9.46], [4.89, 1.87, 9.55], [7.44, 2.62, 7.42], [2.18, 6.54, 5.78], [4.86, 4.92, 7.37], [7.69, 10.45, 7.56], [10.39, 4.12, 10.22], [5.23, 6.83, 4.42], [0.6, 2.92, 2.6], [2.56, 4.34, 0.57], [10.5, 3.75, 6.13]], "O": [[10.36, 1.32, 2.75], [0.63, 8.73, 2.24], [2.13, 6.37, 1.04], [1.32, 2.74, 6.47], [4.23, 6.94, 6.56], [0.31, 10.48, 4.39], [3.2, 1.46, 8.13], [5.59, 10.66, 5.49], [1.36, 6.59, 3.79], [10.16, 6.52, 2.01], [9.64, 6.03, 9.9], [3.87, 0.33, 10.61], [6.16, 4.98, 5.68], [10.83, 4.17, 4.0], [8.58, 3.18, 10.44], [10.22, 1.74, 5.54], [4.47, 6.89, 2.14], [4.14, 2.37, 5.63], [6.77, 8.92, 8.6], [3.95, 7.39, 9.51], [6.39, 6.33, 8.1], [7.08, 4.57, 1.0], [2.0, 5.47, 9.91], [8.98, 7.2, 7.52], [2.71, 3.72, 2.51], [8.83, 8.49, 10.92], [3.54, 4.97, 4.77], [8.6, 5.4, 4.64], [3.38, 7.98, 4.39], [10.05, 10.07, 1.12], [2.08, 1.99, 3.97], [0.52, 3.77, 0.74], [0.54, 2.01, 9.44], [8.42, 8.41, 2.32], [5.92, 2.29, 0.27], [0.18, 4.32, 8.33], [7.43, 2.45, 5.27], [6.36, 5.66, 3.08], [1.09, 8.35, 6.33], [8.22, 0.98, 0.7], [5.78, 3.42, 8.44], [2.86, 4.81, 7.47], [6.03, 0.83, 7.9], [9.68, 7.99, 4.69], [7.73, 10.79, 3.15], [0.39, 7.75, 10.92], [3.25, 9.91, 2.59], [2.89, 10.9, 5.53], [0.13, 5.82, 6.08], [6.46, 7.03, 0.03], [5.81, 8.8, 3.5], [2.83, 8.59, 0.45], [8.68, 4.3, 7.17], [0.59, 10.93, 6.96], [1.52, 0.9, 1.31], [8.65, 1.14, 8.22], [1.39, 7.66, 8.72], [6.91, 7.67, 5.56], [7.98, 2.83, 2.64], [5.21, 3.2, 3.34], [4.02, 9.71, 7.73], [8.57, 10.26, 5.58], [2.92, 2.86, 10.16], [1.15, 10.44, 9.6], [4.58, 4.93, 0.27], [9.68, 9.62, 7.93], [6.29, 10.01, 0.28]], "Sn": [[1.99, 0.95, 10.46], [7.8, 6.04, 6.44], [4.23, 9.82, 4.32], [1.1, 1.02, 5.43], [10.47, 6.16, 4.05], [4.38, 0.59, 6.74], [7.96, 10.11, 1.24], [2.48, 7.73, 2.48], [7.75, 8.95, 4.17], [5.13, 8.04, 7.98], [1.95, 3.24, 8.28], [0.38, 10.76, 2.38], [7.09, 4.03, 4.05], [10.44, 9.36, 6.0]], "W": [[7.58, 2.67, 0.77], [5.76, 5.88, 1.17], [3.61, 3.3, 4.13], [2.29, 7.2, 10.3], [10.21, 8.06, 1.05]]}}, "density": {"method": "The volume that VASP's r²SCAN+rVV10 gave after the learned potential's quench.", "known_error": "It was 4% from the measured density (root mean square) in 45 oxide glasses and dense films.", "g_per_cm3": 6.72}, "thermal_conductivity": {"method": "Calculated by the harmonic theory of Allen and Feldman, in r²SCAN+rVV10 without spin, by our plane-wave PAW DFT code. That relaxed the cell's atoms again at its volume, to 0.003 eV/Å, and found its force constants by perturbation theory, at 500 eV and Γ. They were interpolated to 4×4×4 wavevectors, with the long-ranged forces of the Born charges. A mode's diffusivity sums its couplings to the others by the heat flux, and we gave that sum's delta function a Gaussian's standard deviation of 1 meV, which is four spacings of the lower half of the modes. The modes have Bose–Einstein statistics, and the structure is frozen at every temperature. Anharmonicity, the long free paths of sound waves, any electrons' heat and a film's interfaces are left out.", "known_error": "It usually reads low, and it failed its check on films. For about 55 bulk oxide glasses at room temperature, it gave a median 0.8 of the measured value, and 0.65 to 1.1 for eight in ten. About a quarter of those were measured as diffusivities, which we multiplied by our own heat capacities. For 19 oxide and nitride films the median was 0.8 too, but that range was 0.5 to 1.6, and it predicted the changes between one laboratory's films no better than assuming none. In–Zn and In–Ga–Zn oxides read 0.45 to 0.75, and no oxide of Hf or Zr could be checked. Other temperatures are nearly unchecked, and the cold values can be much lower still, as Si₃N₄'s was at 100 K.", "at_300_k_w_per_m_k": 0.706, "along_x_y_and_z_at_300_k_w_per_m_k": [0.756, 0.706, 0.656], "by_temperature_w_per_m_k": {"100 K": 0.397, "150 K": 0.519, "200 K": 0.604, "250 K": 0.664, "300 K": 0.706, "400 K": 0.758, "500 K": 0.787, "600 K": 0.805}}, "dielectric_response": {"method": "Perturbation theory in r²SCAN+rVV10 by our DFT code, on a shifted 2×2×2 mesh, with the ions' part from the harmonic modes at Γ. One soft mode can dominate that part in a cell.", "known_error": "These weren't themselves checked against measurements. In 356 oxide cells both constants were a median 2% above those of a method in VASP, whose static constant erred by about 25% against measured oxides. That one was 1.6 to 1.8 times too high for five of nine films with much La or Zr, and only 0.4 to 0.6 of the four highest measured constants, those of Nb₂O₅, SrTa₂O₆, LaLuO₃ and a bismuth borate.", "electronic_dielectric_constant": 4.27, "static_dielectric_constant": 13.6, "mean_born_charges_e": {"In": 3.4, "O": -2.11, "Sn": 4.14, "W": 5.77}}, "run_times": ["r²SCAN+rVV10 relaxation, perturbation theory with a field and Allen–Feldman sums in our DFT code (102 atoms): 692 s on 16 vCPUs (AMD EPYC)."]}